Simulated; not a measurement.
{"formula": "GeOF2", "space_group": "P2_1", "property": "spin–orbit splittings at the band edges", "method": {"name": "r²SCAN with spin–orbit coupling", "program": "dft", "known_error": "In our tests on 11 semiconductors with no atom heavier than tellurium, r²SCAN's split-off energies were typically 5% under the measured ones (in Carrier and Wei, arXiv:cond-mat/0403409), while its gaps are usually too narrow, and its spin splittings have had only one test against measurement (Sakano et al., arXiv:1205.3005)."}, "notes": ["The bands, and so the gap, were made self-consistent with spin–orbit coupling, with no atom moved.", "Coordinates of k are in the reciprocal axes of the conventional cell.", "The remaining notes are on the crystal's structure and ground state.", "The gap of a halide in r²SCAN+rVV10 is typically 25 to 35% too narrow, by our tests."], "caution": "The crystal's structure or ground state is in some doubt; see the notes after the results.", "values": {"r²SCAN_gap_without_the_coupling_eV": 4.97, "r²SCAN_gap_with_the_coupling_eV": 4.97, "valence_top_at": "near k = (0.44, 0, 0.11)", "conduction_bottom_at": "Γ", "valence_spin_splitting_meV": 5, "conduction_spin_splitting_meV": 0, "conduction_spin_splitting_coefficient_α_eV_Å": "under 0.05"}, "structure": {"cell": {"a": 4.699, "b": 8.28, "c": 5.502, "beta": 90.13}, "sites": [["Ge", "2a", 0.0071, 0, 0.3338], ["Ge", "2a", 0.3201, 0.7418, 0.0145], ["O", "2a", 0.1832, 0.8198, 0.2812], ["O", "2a", 0.196, 0.5566, 0.917], ["F", "2a", 0.218, 0.4805, 0.4276], ["F", "2a", 0.2521, 0.1437, 0.4083], ["F", "2a", 0.3261, 0.215, 0.9276], ["F", "2a", 0.2848, 0.8818, 0.7886]], "relaxed_in": "r²SCAN+rVV10", "starting_structure": "a calculated one from the Open Quantum Materials Database"}, "ground_state": {"method": "r²SCAN+rVV10", "program": "dft", "energy_above_hull_meV_per_atom": 57, "magnetic_order": "none"}, "notes_on_the_results": {"notes": ["Without the coupling, neither edge is a threefold level that lies clear of the other bands, so no split-off energy is given.", "Spins at the valence edge: the band's two branches lie 5.3 meV apart. The edge lies 0.147 Å⁻¹ from the zone-boundary point k = (0.5, 0, 0), where time reversal makes them meet, and 9.6 meV higher than the band there. That is more than the splitting, so the edge has been moved by something else, and no linear coefficient describes it. Close to that point the band's branches part by 2αk, with α of 0.17 eV Å roughly along [3 0 −2] and next to nothing across it, which doesn't count as the edge's.", "Spins at the conduction edge: the band's two branches lie within 1 meV of each other. Near Γ they have no splitting that is linear in k, or one with a coefficient under 0.05 eV Å.", "The remaining notes are on the crystal's structure and ground state.", "The crystal's relaxation moved far from the starting structure.", "Another structure of this formula, one from our own calculations in space group P2_1/c, whose strongest bonds, judged by their lengths, form layers, lies 47 meV per atom below the crystal."]}, "run_times": {"this_property": ["r²SCAN single point (16 atoms, 40 k-points): 9 s on 4 vCPUs (AMD EPYC).", "r²SCAN single point (16 atoms, 180 k-points): 11 s on 16 vCPUs (AMD EPYC).", "r²SCAN single point with band energies (16 atoms, 40 k-points, bands at 101 k-points): 11 s on 16 vCPUs (AMD EPYC).", "r²SCAN single point with band energies, 2 runs (16 atoms, 40 k-points): 14 s (bands at 15 k-points) and 19 s (bands at 40 k-points) on 4 vCPUs (AMD EPYC).", "r²SCAN+SOC single point with band energies (16 atoms, 40 k-points, with a search for the band edges over many further k-points): 42 s on 16 vCPUs (AMD EPYC).", "Together these used 20 vCPU-minutes."]}}